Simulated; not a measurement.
{"formula": "ZrRhAu2", "space_group": "I4/mmm", "property": "Bader charges", "method": {"name": "r²SCAN, with Bader's analysis of the density", "program": "our DFT code", "known_error": "In our tests on over 100 crystals, our DFT code's and VASP's mean charges of an element differed by 0.01 e in the median, and by about 0.3 e at most, in perchlorates, where our DFT code's match a calculation with all the electrons."}, "notes": ["A Bader charge is not an oxidation state: in a salt it's usually smaller, and in an alloy it also counts how the atoms share the space.", "Our own script averages the atoms' charges, and gives any maximum of the density on a bond between two like atoms of a non-metal or metalloid to those atoms.", "Electrons between the atoms, as in an electride, count as an atom's unless the density has a maximum there.", "The values leave out spin–orbit coupling."], "values": {"mean_charges_e": {"Zr": 1.82, "Rh": -0.62, "Au": -0.6}, "mean_basin_volumes_Å3": {"Zr": 12.6, "Rh": 17.7, "Au": 18.8}}, "structure": {"cell": {"a": 3.903, "c": 8.92}, "sites": [["Zr", "2a", 0, 0, 0], ["Rh", "2b", 0, 0, 0.5], ["Au", "4d", 0, 0.5, 0.25]], "relaxed_in": "r²SCAN", "starting_structure": "a calculated one from the Alexandria database"}, "ground_state": {"method": "r²SCAN", "program": "our DFT code", "energy_above_hull_meV_per_atom": 5, "magnetic_order": "none"}, "run_times": {"this_property": ["Our DFT code, r²SCAN single point with Bader charges (4 atoms, 3,200 k-points): 18 s on 4 vCPUs (Intel Xeon)."]}}